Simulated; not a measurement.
{"formula": "BeSe", "space_group": "F-43m", "property": "phonon-limited carrier mobility", "of": {"carriers": "holes"}, "method": {"name": "Iterated Boltzmann equation with all phonons and electron–phonon matrix elements in PBEsol at the structure given, dipoles and quadrupoles included, on bands that our own script fitted to HSE06's, with spin–orbit coupling in the bands but not in the permittivities", "program": "ABINIT 10.8.3, and our DFT code for HSE06's bands", "known_error": "It leaves out defects, dopants and two-phonon scattering, and in our tests on ten mobilities it gave 0.7 to 3.2 times the measured value, and typically 1.7 times."}, "notes": ["The remaining notes are on the crystal's structure and ground state.", "The gap in r²SCAN is typically 20 to 30% too narrow, by our tests."], "caution": "Some of these results are doubtful; see the notes after them.", "values": {"drift_mobility_300K_cm2_per_V_s": 260, "weighted_mobility_300K_cm2_per_V_s": 220, "diffusion_coefficient_300K_cm2_per_s": 6.7, "momentum_relaxation_time_300K_fs": 84, "acoustic_branches_share_of_resistance_to_nearest_5_percent": 25, "conductivity_mass_300K_in_electron_masses": 0.57, "density_of_states_mass_of_all_valleys_300K_in_electron_masses": 0.9, "effective_density_of_states_300K_1e19_per_cm3": 2.2, "modelled_seebeck_coefficient_at_1e18_per_cm3_300K_microvolt_per_K": 430, "modelled_highest_power_factor_300K_microwatt_per_cm_K2": 24, "electronic_permittivity": 5.5, "static_permittivity": 7.2, "highest_phonon_energy_meV": 74}, "structure": {"cell": {"a": 5.163}, "sites": [["Be", "4a", 0, 0, 0], ["Se", "4c", 0.25, 0.25, 0.25]], "relaxed_in": "r²SCAN", "starting_structure": "a calculated one from the Materials Project"}, "ground_state": {"method": "r²SCAN", "program": "our DFT code", "energy_above_hull_meV_per_atom": 0, "magnetic_order": "none"}, "notes_on_the_results": {"notes": ["The holes lie in one valley at Γ. The band nearest the gap holds 87% of the holes, and the next bands hold the rest.", "The permittivities are PBEsol's, with its gap widened by 0.98 eV, as much as HSE06 widens it between PBEsol's edges. 1/ε∞ − 1/ε₀, together with the polar phonons' energy, sets how strongly those of long wavelength scatter. At shorter wavelengths the scattering keeps more of PBEsol's own screening.", "The Seebeck coefficient and the power factor are from a model with these carriers alone, in which the conductivity is a power of the energy, fitted to the Boltzmann equation's solution. The power factor is the highest within the doping that the model covers, at about 2 × 10¹⁹ per cm³. The model leaves out scattering by dopants, screening by their carriers, and phonon drag. In our tests on 19 samples of seven crystals, within the doping that it covers, it gave 0.3 to 1.4 times the measured Seebeck coefficients, and typically 0.8 times. It gave 1.2 to 6 times four measured power factors. Whether a crystal with so wide a gap can be doped that far isn't calculated. With a third as many wavevectors the power factor is 9% higher.", "With PBEsol's own bands (conductivity mass 0.59 mₑ) and electronic permittivity (6.1), the mobility would be about the same. With a third as many wavevectors for the carriers, the mobility is 4% higher."]}, "run_times": {"this_property": ["ABINIT, PBEsol search for band valleys with its ground state (2 atoms, bands with spin–orbit coupling): 45 s on 32 vCPUs (Intel Xeon).", "ABINIT, PBEsol DFPT electron–phonon coupling with its ground state and iterative Boltzmann mobilities (2 atoms, 5×5×5 q-mesh, k-meshes up to 66×66×66 near the band edge, bands with spin–orbit coupling): 9.2 min on 32 vCPUs (AMD EPYC)."]}}